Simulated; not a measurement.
{"formula": "Hf2InC", "space_group": "P6_3/mmc", "property": "relaxed structure and ground state", "method": {"name": "r²SCANh", "program": "dft", "in_general": "The crystal is relaxed with density functional theory in a plane-wave PAW code, using r²SCANh, a hybrid of r²SCAN with a tenth of exact exchange, with spin. DFT starts from a learned potential's guess (PET-MAD or PET-OMat) where that lies near the starting structure, and from the starting structure too where the guess goes far. A few collinear magnetic orders are tried wherever a moment survives, and the relaxation keeps the starting symmetry unless such an order lowers it. All this is at 0 K, for perfectly ordered crystals, without zero-point energy, spin–orbit coupling, a Hubbard U or long-range dispersion forces. Here r²SCAN relaxes each crystal first and searches its magnetic orders. r²SCANh then relaxes it again on a coarser k-mesh, and its energy is corrected to the usual mesh by the change that r²SCAN shows between the two. That leaves an error of about 2 meV per atom in an insulator, and up to 20 in a metal. Where both functionals give a crystal no moments and a gap of over 0.15 eV, and r²SCAN shows that the coarser mesh displaces its structure, that is corrected in the same way."}, "notes": ["r²SCANh began from r²SCAN's result, and ran on a coarser k-mesh. Its energy is corrected to the usual mesh by the change that r²SCAN shows between the two, which in a metal leaves it uncertain by 5 to 20 meV per atom."], "values": {"volume_Å3_per_atom": 17.56, "density_g_per_cm3": 11.44, "formation_energy_eV_per_atom": -0.848, "band_gap_eV": 0.0, "magnetic_order": "none"}, "structure": {"cell": {"a": 3.314, "c": 14.77}, "sites": [["Hf", "4f", "1/3", "2/3", 0.5822], ["In", "2c", "1/3", "2/3", 0.25], ["C", "2a", 0, 0, 0]], "relaxed_in": "r²SCANh", "starting_structure": "a calculated one from the Materials Project", "before_relaxation": {"space_group": "P6_3/mmc", "cell": {"a": 3.31, "c": 14.773}, "sites": [["Hf", "4f", "1/3", "2/3", 0.5823], ["In", "2c", "1/3", "2/3", 0.25], ["C", "2a", 0, 0, 0]]}}, "notes_on_the_results": {"notes": ["Relaxed Hf₂InC: space group P6_3/mmc, 8 atoms in the primitive cell, 17.56 Å³ per atom, 11.44 g/cm³", "Neighbours: Hf has 3 C at 2.27 Å, 9 Hf (3 at 3.09 and 6 at 3.31 Å) and 3 In at 3.13 Å. In has 6 Hf at 3.13 Å and 6 In at 3.31 Å [anticuboctahedron]. C has 6 Hf at 2.27 Å [CHf₆ octahedron, angles 86 to 94°].", "Formation energy: −0.848 eV per atom, from hcp Hf (space group P6_3/mmc), tetragonal In (space group I4/mmm) and graphite (space group P6_3/mmc).", "Magnetism: no moments. No lower state with moments came from a search in r²SCAN.", "r²SCAN had relaxed the crystal to 17.58 Å³ per atom.", "Band gap (r²SCANh): none, so it is a metal."]}, "run_times": {"this_calculation": ["r²SCAN single point, 7 runs (8 atoms): from 6 s (98 k-points, spin-polarised) to 22 s (900 k-points) on 4 vCPUs, summing to 91 s.", "r²SCAN relaxation (8 atoms, 363 k-points, 5 steps): 19 s on 4 vCPUs (AMD EPYC).", "r²SCANh relaxation (8 atoms, 128 k-points, 4 steps): 2.6 min on 16 vCPUs (Intel Xeon).", "Together these used 49 vCPU-minutes."]}}